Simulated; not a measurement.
{"formula": "SrCaMgAsP", "space_group": "Cmc2_1", "property": "refractive index and optical absorption", "method": {"name": "r²SCAN+rVV10 by independent particles, moved to HSE06's gap, without excitons, local fields, phonons or spin–orbit coupling", "program": "dft", "known_error": "In our tests on 54 crystals with direct gaps over 1.2 eV, it missed the refractive index measured below the gap by 3% on average, while Abbe numbers were about a quarter too high, and absorption near the edge was often only half the measured."}, "notes": ["The onsets share the error of HSE06's gap. In our tests on 150 semiconductors to which it gave 1 to 4 eV, HSE06 missed the measured gap by 0.3 eV on average, and was up to about 1 eV too narrow in ionic ones.", "Coordinates of k are in the reciprocal axes of the conventional cell.", "The remaining notes are on the crystal's structure and ground state.", "The gap in r²SCAN+rVV10 is typically 20 to 30% too narrow, by our tests."], "caution": "Some of these results are doubtful; see the notes after them.", "structure": {"cell": {"a": 4.328, "b": 16.911, "c": 6.91}, "sites": [["Sr", "4a", 0, 0.1967, 0], ["Ca", "4a", 0, 0.0266, 0.2957], ["Mg", "4a", 0, 0.4052, 0.1354], ["As", "4a", 0, 0.1697, 0.5337], ["P", "4a", 0, 0.4443, 0.5052]], "relaxed_in": "r²SCAN+rVV10", "starting_structure": "a calculated one from the Open Quantum Materials Database"}, "values": {"refractive_index_at_long_wavelengths": 2.72, "electronic_permittivity": 7.42, "refractive_index_at_589_nm": 3.1, "refractive_index_at_589_nm_by_polarisation": {"along a": 3.12, "along b": 3.13, "along c": 3.06}, "birefringence_at_long_wavelengths": 0.042, "birefringence_at_589_nm": 0.067, "abbe_number": null, "onset_of_direct_absorption_at_1_per_μm_eV": 2.2, "onset_above_band_gap_eV": 0.61, "onset_of_direct_absorption_at_10_per_μm_eV": 2.86, "direct_absorption_at_589_nm_per_μm": 0.84, "efficiency_of_an_ideal_solar_cell_0.5_μm_thick_by_direct_absorption_percent": 14.4}, "ground_state": {"method": "r²SCAN+rVV10", "program": "dft", "energy_above_hull_meV_per_atom": 1, "magnetic_order": "none"}, "notes_on_the_results": {"notes": ["Every transition is moved up by 0.33 eV, which makes the least direct gap 1.92 eV, as in HSE06. The band gap in HSE06 is 1.59 eV, and without phonons nothing is absorbed between the two.", "The transition across r²SCAN+rVV10's least direct gap, at a point near k = (0, 0.56, 0), is weak: its Kane energy 2|p|²/m is 0.26 eV, as a mean over polarisations (0.00 along a, 0.09 along b and 0.69 along c). The first transition at that point whose mean Kane energy is 1 eV or more lies 0.77 eV higher.", "Some polarisation reaches 1 per μm at 1.95 eV, and at 2.28 eV all of them do, a spread of 0.33 eV. By axis, it is first reached at 2.28 eV along a, 2.28 eV along b and 1.95 eV along c.", "Up to 9 eV, the mean ε₂, smoothed, has a peak of 13 at 4.4 eV.", "Light of 589 nm lies above the direct gap, so the index there is the real part of a complex one, which we haven't tested and which can change fast with the wavelength. The mean index rises by 0.3728 from 656 to 486 nm, for an Abbe number of 5.6, which doesn't count, since the crystal absorbs at or near those wavelengths.", "Sunlight (AM1.5G) offers 25.9 mA/cm² above the band gap of 1.59 eV, of which a film 500 nm thick on a mirror, with no reflection at its front, absorbs 12.3 by direct transitions. With only the radiative loss of a perfect absorber with that gap, a film's efficiency would be 14.4%. With so indirect a gap a real film also absorbs with a phonon's help, as silicon does, and could be far more efficient."]}, "run_times": {"this_property": ["HSE06 single point with band energies (10 atoms, 80 k-points, bands at 3 k-points): 35 s on 16 vCPUs (AMD EPYC).", "r²SCAN+rVV10 single point with independent-particle optics, 2 runs (10 atoms, 80 k-points): 34 s (1 k-point for the optics, 38 empty bands) and 4.8 min (67 empty bands) on 4 vCPUs (AMD EPYC).", "Together these used 31 vCPU-minutes."]}}